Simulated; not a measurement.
{"property": "core-level binding energies and their shifts (XPS)", "surface": "4H-SiC(0001), with one OH on each top Si atom", "species": "HfBr4 (hafnium tetrabromide), adsorbed whole. Its Hf is bonded to 3 O of the surface. It accepts 3 hydrogen bonds.", "structure_from": "r²SCAN+rVV10 in our DFT code relaxed it, after a search with a learned potential. It's a structure in which the adsorbate stays whole, but not the lowest. In that functional it lies at -0.87 eV from the clean slab and the free adsorbate.", "series": ["Core levels after adsorption of compounds of Hf on 4H-SiC(0001), with one OH on each top Si atom, changing the ligands"], "slab": "The slab was cut from the bulk crystal, with 4 bilayers and an H-capped back. The lowest bilayer and its H are held. The best arrangements from annealing with the learned potential PET-MAD-S were at most 0.01 eV lower in DFT. Here its cell has 48 C, 48 Si, 24 H, 12 O, Hf and 4 Br in all, on 0.98 nm², which makes 1.02 of the added species per nm². The full, ordered layer is an idealised ending. It ends on a hexagonally stacked bilayer, which is one of this polytype's two sorts of terrace.", "definition": "A binding energy is the energy that takes one electron out of that atom's core shell, with the other electrons relaxed and the nuclei held, as in the main line of an X-ray photoelectron spectrum (XPS). It counts from the clean face's vacuum level, with the substrate's own lines held where they are on the clean face, as spectra are aligned in practice. A measured spectrum counts from the sample's Fermi level, and so lies several eV lower, so it's the distances between the lines here, the substrate's included, that compare with one. A shift is this line less the other, so that a positive one is a higher binding energy. Its initial-state part is the change in the depth of the shell's Kohn–Sham level without a hole, and its final-state part is the rest, which is negative where the hole is better screened. Satellites, multiplets and vibrations are left out.", "method": "Plane-wave PAW DFT in VASP 6.6.1, in r²SCAN, HSE06 and PBEsol, all on that one structure, with a cutoff of 450 eV, real-space projectors, Gaussian smearing of 0.05 eV, the Γ point, and the Coulomb kernel cut off across the vacuum. The PAW files are C, Si_GW, H, O, Hf_sv_GW and Br_GW. Each energy is the difference of two self-consistent total energies, with and without the hole (ΔSCF). The hole is spherical and has no spin, and the rest of the core is frozen. The runs have no spin. The electron leaves the slab. Our own classical correction turns the thin slab, with a hole in every cell, into a thick solid with one hole. It treats the hole as a charge in a layered dielectric (after Komsa and Pasquarello, Phys. Rev. Lett. 110, 095505, 2013), whose permittivity is the slab's own answer to a field in r²SCAN. With a hole the bands' fillings are held, with few or no empty bands, so VASP's warnings of too few bands and of their order are expected. The energy is minimised until a step gains under 3 meV, or for at most 16 steps (twice, if those still gain over 30), in PBEsol from the ground state's orbitals, and then in each other functional from the last one's. That aims at the state which grows out of the ground state, though where the hole pulls an empty level down, electrons can drift into it. Charges are Bader's, from critic2, and count the hole's own. They're only a rough guide to a shift, since a hole makes its atom's basin swell, and the border between two atoms of one element moves easily. So a species' gain of Bader electrons overstates what the hole draws from the slab, most of all where its atom is bonded to the surface. A bond here is a distance within about 0.4 Å of the sum of two covalent radii.", "scale": "The calculation gives only differences, so each functional is made to match one measured line of each element, which no shift depends on: Hf 4f7/2 at 14.2 eV from the Fermi level in hafnium (as given by the X-Ray Data Booklet), with HSE06 made to match r²SCAN on HfCl4 gas instead; Br 3d5/2 at 77.36 eV in HBr gas (as given by Beach, 1985); O 1s at 539.9 eV in H2O gas (as given by Ozaki et al., 2016); C 1s at 290.84 eV in CH4 gas (as given by Wang and Chong, 2025); Si 2p3/2 at 107.1 eV in SiH4 gas (our estimate from the 107.3 eV that Ozaki et al., 2016 give for Si 2p, which we take for the doublet's centre). ", "known_errors": "Our lab check was on bare and ended faces of Si, Ge, diamond and SiC, small organic molecules on Si and Ge, and bare III–V faces. r²SCAN missed 31 measured shifts between two lines of one element in one sample by 0.12 eV on average, or 25% of their mean size (HSE06 by 0.12 eV and PBEsol by 0.14 eV), and by 0.6 at most, and had the right sign in 24 of the 25 of 0.2 eV or more. It missed 6 distances between lines of unlike elements by 0.17 eV on average, or 0.06% (HSE06 by 0.16 eV and PBEsol by 0.24 eV), and by 0.3 at most. In a change of those from one species or surface to another it missed by 0.23 eV, or 25% of the changes' mean size. That met our own marks. It had no case like this one, with such a species on this sort of substrate, so these values' errors may be larger. A transition metal's own line in a compound is less sure: r²SCAN missed 6 measured shifts of Ti, Cr, Fe and Co between gases by 0.45 eV on average, or 18% (HSE06 by 0.30 eV). The scale of Hf is set in a metallic crystal, and carries over to other materials less well. On such scales r²SCAN's binding energies of gases were off from measurements by -0.1 to +0.1 eV for Sn, -1.2 to -0.3 eV for Ti, -1.1 to -0.3 eV for Cr, +0.3 to +0.4 eV for Fe and +0.2 to +0.9 eV for Co (at most 0.3%), and no other element was tested. A distance between such a line and another element's has that error too, and shifts between like compounds should be surer. On the molecules by which we chose the PAW files, r²SCAN's shifts differed on average from those of all-electron PySCF, whose whole core relaxes, by 0.04 eV for Hf (2%; 3 molecules; 0.25 eV in the final-state part alone), 0.08 eV for Br (3%; 4 molecules; 0.01 eV in the final-state part alone), 0.03 eV for O (2%; 8 molecules; 0.05 eV in the final-state part alone), 0.05 eV for C (1%; 10 molecules; 0.03 eV in the final-state part alone) and 0.18 eV for Si (7%; 6 molecules; 0.11 eV in the final-state part alone). In tests on a few insulators and semiconductors, a line moved by 0.03 eV on average and 0.16 at most with the holes twice as far apart, at the same coverage (21 holes, in PBEsol); by 0.03 eV on average and 0.10 at most with a thicker slab (9 holes, in PBEsol); by 0.01 eV on average and 0.08 at most with a finer k-mesh (15 holes, in PBEsol); by 0.03 eV on average and 0.13 at most with a cutoff of 600 eV and exact projectors (9 holes, in r²SCAN). Between our thin slabs of one compound, the distance of the substrate's own lines from each other varies by up to about 0.4 eV (0.7 in SrTiO₃). No shift of a surface species from a free molecule was checked against measurements, and such a one also has the error of the face's vacuum level. The lines are for this coverage, and include the field of the species in the other cells. In three PBEsol tests outside metals, a quarter of the coverage moved a line by 0.14 to 0.37 eV, or 14 to 27% of the species' change to the vacuum level. A line also depends on its structure: bonds 0.02 Å shorter moved one molecule's Hf 4f by 0.22 eV.", "substrate": {"about": "Its own lines are of a hole on one atom near the clean slab's middle, which is only 6 Å under its outermost atoms, moved by their initial-state shifts to the mean of that element's atoms there.", "binding_energy_eV": {"Si 2p3/2": {"r²SCAN": 105.33, "HSE06": 105.47, "PBEsol": 105.29}, "C 1s": {"r²SCAN": 287.65, "HSE06": 287.85, "PBEsol": 287.87}}, "electronic_permittivity_in_the_slab's_middle_in_r²SCAN": 6.6, "change_of_the_vacuum_level_from_the_clean_face's_in_r²SCAN_eV": 1.97}, "lines": [{"line": "Hf 4f7/2", "atom": "Hf1", "which_is": "Hf in HfBr4, bonded to 4 Br, and to 3 O of the surface", "atoms_like_it_with_itself": 1, "bond_lengths_ang": {"Br": [2.56, 2.61, 2.62, 2.66], "surface O": [2.27, 2.29, 2.44]}, "height_over_the_clean_face's_outermost_heavy_atom_ang": 1.7, "binding_energy_eV": {"r²SCAN": 21.79, "HSE06": 21.81, "PBEsol": 21.39}, "shifts": [{"from": "free HfBr4's Hf bonded to 4 Br", "eV": {"r²SCAN": -2.09, "HSE06": -2.06, "PBEsol": -2.1}, "initial-state_part_in_r²SCAN_eV": -0.94, "final-state_part_in_r²SCAN_eV": -1.15}], "in_r²SCAN": {"bader_charge_without_and_with_the_hole_e": [2.39, 2.31], "species'_gain_of_bader_electrons_with_the_hole": 0.25, "correction_for_the_hole's_images_already_included_eV": 3.84}}, {"line": "Br 3d5/2", "atom": "Br2", "which_is": "Br in HfBr4, bonded to Hf", "atoms_like_it_with_itself": 4, "bond_lengths_ang": {"Hf": [2.61]}, "hydrogen_bonds": ["accepted from O, 2.74 Å from the H"], "height_over_the_clean_face's_outermost_heavy_atom_ang": 2.7, "binding_energy_eV": {"r²SCAN": 72.72, "HSE06": 72.73, "PBEsol": 72.83}, "shifts": [{"from": "free HfBr4's Br bonded to Hf", "eV": {"r²SCAN": -3.46, "HSE06": -3.47, "PBEsol": -3.35}, "initial-state_part_in_r²SCAN_eV": -2.32, "final-state_part_in_r²SCAN_eV": -1.14}], "in_r²SCAN": {"bader_charge_without_and_with_the_hole_e": [-0.59, 0.09], "species'_gain_of_bader_electrons_with_the_hole": 0.15, "range_of_the_like_atoms'_initial-state_shifts_from_this_one_eV": [-0.02, 0.04], "correction_for_the_hole's_images_already_included_eV": 3.92}}, {"line": "O 1s", "atom": "O3", "which_is": "surface O bonded to H and Si, and to Hf of the species", "atoms_like_it_with_itself": 3, "bond_lengths_ang": {"H": [0.98], "Si": [1.69], "species Hf": [2.29]}, "hydrogen_bonds": ["donated to O, 2.23 Å from the H"], "height_over_the_clean_face's_outermost_heavy_atom_ang": 0.0, "binding_energy_eV": {"r²SCAN": 537.3, "HSE06": 537.29, "PBEsol": 537.2}, "in_r²SCAN": {"bader_charge_without_and_with_the_hole_e": [-1.47, -0.98], "range_of_the_like_atoms'_initial-state_shifts_from_this_one_eV": [-0.2, 0.07], "correction_for_the_hole's_images_already_included_eV": 3.54}}], "agreement_of_the_functionals": {"shifts_whose_sign_they_agree_on": 2, "shifts_whose_sign_they_disagree_on": 0, "their_mean_span": "0.08 eV, or 3% of the shifts' mean size"}, "clean_face's_top_atoms'_binding_energies_in_r²SCAN_eV": ["O bonded to H and Si, 0.0 Å deep: 536.83"], "structure": {"about": "In Å, with z along the outward normal. The atoms with lines are numbered, and the rest of the species and the slab's nearest atoms follow.", "cell_ang": [[10.652, 0.0, 0.0], [-5.326, 9.225, 0.0], [0.0, 0.0, 24.0]], "atoms": ["Hf1 0.00 0.00 0.00", "Br2 -2.21 0.92 1.03", "O3 -1.55 -0.16 -1.68", "Br 0.87 2.31 0.99", "Br -0.76 -2.20 1.06", "Br 2.35 -0.76 0.90", "H -2.39 0.06 -1.22", "Si -1.67 -0.19 -3.37", "H 3.30 -0.29 -0.98", "H 1.26 1.91 -1.15", "O 0.96 1.14 -1.70", "O 0.78 -1.60 -1.67", "H 0.59 -2.44 -1.21", "H -2.23 2.65 -1.09", "H -2.29 -2.95 -1.18", "C 0.09 -0.19 -3.97", "H 0.37 4.18 -1.16", "C -2.56 1.35 -3.94", "C -2.56 -1.72 -3.95", "O 6.49 1.31 -1.70", "O -4.15 -1.76 -1.69", "O -1.51 2.89 -1.69", "O 3.95 -0.15 -1.70", "O -1.58 -3.32 -1.72", "H 3.08 3.47 -1.22", "O 1.16 4.30 -1.70", "Si 0.95 -1.73 -3.34", "Si 0.99 1.33 -3.38", "Si -1.68 2.88 -3.32", "H 5.71 1.07 -1.19"]}, "run_times": ["the ground state of a slab in VASP, in PBEsol and then r²SCAN and then HSE06, with its answer to a field (137 atoms): 1,120 s on 16 vCPUs (Intel Xeon).", "a core hole of a slab in VASP, in PBEsol and then r²SCAN and then HSE06, 3 runs (137 atoms): 573 to 815 s each on 16 vCPUs (AMD EPYC, Intel Xeon)."]}